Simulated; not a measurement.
{"formula": "La2FeGa3", "space_group": "P6_3/mmc", "property": "magnetic ground state among collinear orders", "method": {"name": "r²SCAN", "program": "dft", "known_error": "On metals of V to Ni other than oxides and halides in our tests, it told rightly whether a magnet has a net moment or is an antiferromagnet in 82 of 96, made strong magnets' net moments 14% too large on average, and gave moments to 13 of 22 that have no magnetic order. Its competing phases and elements may have used any of our builds. Put on one zero, their energies agreed within 0.13 meV per atom in nine of ten, but about one magnetic run in fifty ended in another state."}, "notes": ["The moments are spins alone, and a site's is that within a sphere whose radius is about 0.4 of its atom's shortest bond.", "r²SCAN puts the magnetic metals Cr, Fe and Co too low in energy beside many of their compounds, so one that has been made can seem unstable, most of all where that element is among its competing phases.", "Plain r²SCAN's moments in the antiferromagnetic metals that we tested were about right where the measured ones are large, but 1 to 2 μB too high where those are about 2 μB or less. Plain r²SCAN also gives moments, small or large, to many metals that have no magnetic order."], "caution": "Some of these results are doubtful; see the notes after them.", "structure": {"cell": {"a": 5.824, "c": 8.561}, "sites": [["La", "4f", "1/3", "2/3", 0.0572], ["Fe", "2a", 0, 0, 0], ["Ga", "6h", 0.8441, 0.6882, 0.25]], "relaxed_in": "r²SCAN", "starting_structure": "a calculated one from the Alexandria database"}, "values": {"magnetic_order": "antiferromagnetic", "kind_of_order_is_decided_in_this_method": true, "net_moment_μB_per_formula_unit": 0.0, "site_moments_μB": {"La": [0.11, -0.11, 0.05, -0.05], "Fe": [2.74, -2.74], "Ga": [0.05, -0.05, 0.0]}, "list_of_orders": [{"order": "the ground state's order (spins opposed in half of the Fe–Fe pairs at 4.29 Å and none at 5.81 Å)", "energy_meV_per_magnetic_atom": -9.7}, {"order": "parallel spins", "energy_meV_per_magnetic_atom": 0}, {"order": "spins opposed in all of the Fe–Fe pairs at 4.29 Å and 2/3 at 5.81 Å", "energy_meV_per_magnetic_atom": 5.3}, {"order": "spins opposed in half of the Fe–Fe pairs at 4.29 Å and 2/3 at 5.81 Å", "energy_meV_per_magnetic_atom": 11.0}]}, "ground_state": {"method": "r²SCAN", "program": "dft", "energy_above_hull_meV_per_atom": 172}, "notes_on_the_results": {"notes": ["By their coarse meshes of k-points, the list's energies can be several meV off.", "Spins are opposed in half of the Fe–Fe pairs at 4.28 Å and in none at 5.82 Å. The spins form (001) layers 4.3 Å apart, two up and two down.", "This is the lowest state found from seven collinear starts. The list's distances and energies, per Fe, are from rougher runs with fewer k-points, on the structure relaxed from parallel spins. With the two compared states relaxed and with the full k-points, this state lies 12.8 meV per Fe below parallel spins. The list leaves out further states, from +24 up.", "By our own fit to the orders' energies, the couplings compete. So a non-collinear order, which this search leaves out, may be lower.", "In its magnetic order, a distortion shifts atoms by up to 0.03 Å, which is averaged out in the structure that is given."]}}